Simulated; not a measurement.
{"material": "amorphous SiO₂/largely crystalline HfO₂ with an oxide layer of 75% Al and 25% P", "family": "dipole layers between amorphous silica and largely crystalline hafnia", "design": {"dopant": "Al", "codopant": "P", "share": 25}, "added_cations_1e14_per_cm2": {"Al": 5.44, "P": 1.81}, "method": "Learned potentials made this structure. NEP89 quenched the two films, and PET-MAD relaxed them, and then, with every mass set to 25 u, melted the middle of the stack at 5000 K, held it at 3200 K for 4.5 ps, cooled it to 1400 K in 9 ps and then to 100 K, and relaxed it. r²SCAN at 500 eV (PAW, Γ point, dipole correction) then relaxed it for up to 12 steps, towards 0.12 eV/Å. Atoms tagged 0 stayed where the potentials put them, and those tagged 2 moved as one body. The undoped stacks' and crystalline oxides' values were calculated beforehand in the DFT code, with the same PAW files. A threshold shift is the vacuum step of a blank, which is the same stack with a layer of HfO₂, less this stack's. In trials with P alone, no chain of bonds joined the silica to the hafnia in 3 of 16 cells. The shift of such a cell is that of two separate faces with the oxide between them, and not of a bonded gate stack.", "check_against_measurements": "This method missed its check: for six elements, differences between mean shifts were 0.32 V off, where 0.25 was allowed and predicting no change gives 0.44. That supports a large change's direction, and not its size. The other quantities are unchecked. Measured with Al alone, in other stacks: +40 mV for each 10¹⁴/cm² (Suarez-Segovia et al., IEEE Electron Device Letters), and +0.12 V for 0.56 nm of its oxide (Zheng et al., IEEE Transactions on Electron Devices, 2022). No measured shift was compared for P.", "limits": "There is no silicon channel, gate metal or fixed charge, and the layer was put at the interface by hand. The potentials have no explicit long-range electrostatics. PET-MAD's energies favour large dipoles more than r²SCAN's do, so it probably exaggerates differences between layers. The slab's free faces can set its gap. The melt's height is fixed by an assumed volume for each oxide, which the added thickness mostly repeats.", "note": "This is one small glass. Its step scatters from glass to glass by 0.6 to 1.2 V, depending on the layer, so only the mean of many is a prediction. A state's shares are as the DFT code divides it among the atoms, and another division would give other shares.", "zero_of_the_shifts": "The blank only adds HfO₂ to HfO₂, which should shift nothing, yet its vacuum step lies 0.26 ± 0.05 V from that of the stack with no layer, for an unknown cause. So the zero of these shifts is unsure by about that much, and those from the blank were mostly more negative than the measured ones.", "threshold_shift_of_all_cells_V": {"mean": 0.041, "standard_error": 0.094, "cells": 127, "mean_from_the_stack_with_no_layer": 0.302}, "r2SCAN": {"vacuum_step_hafnia_less_silica_eV": -1.056, "slab_gap_eV": 4.511, "highest_filled_state_shares": {"Si": 0.0, "O": 0.95, "Hf": 0.04, "P": 0.0, "Al": 0.01}, "lowest_empty_state_shares": {"Si": 0.0, "O": 0.43, "Hf": 0.56, "P": 0.0, "Al": 0.0}, "threshold_shift_V": -0.484, "largest_force_left_eV_per_angstrom": 0.095, "dopants": {"Al": {"effective_coordination_number": 4.31, "oxygen_bond_angstrom": 1.799, "share_of_its_oxygens_on_Si": 0.16, "share_of_its_oxygens_on_Hf": 0.58}, "P": {"effective_coordination_number": 3.99, "oxygen_bond_angstrom": 1.531, "share_of_its_oxygens_on_Si": 0.25, "share_of_its_oxygens_on_Hf": 0.38}}, "Si_O_Si_bridges": 45, "oxygens_on_one_Si": 6, "O_O_bonds": 0}, "structure_from_the_learned_potentials": {"cell_angstrom": [10.5, 10.5, 29.0], "elements": "Si O Si O O O O Si Si Si O Si Si O O O O O Si O O O Si Si O O Si O O Si Si O Si O O O O O Si O O Si O O O O O Si Si O O O O Si Si O O O O O O Si Si O O O O Si O Si O O O Hf Hf O Hf Hf O Hf Hf O O O O O O O O O Hf Hf Hf O O O O O O O Hf Hf Hf Hf O O O O Hf O O O Hf O O Hf O O O O O Hf O O O O O Hf O O O O Hf O Hf Hf Hf Hf O O O O O Hf O O P Al O Al O O O O O Al O Al O O O Al P O O Al", "tags": "1111100100001101100111010101011000010011100001010010110000011100101110112221112112112111112221111212111212121111121222121121221211121111121112211111111111111111111111", "positions_angstrom": [[6.347, 6.922, 9.576], [9.653, 7.653, 10.635], [1.863, 4.497, 10.513], [6.713, 2.894, 15.083], [7.265, 0.421, 9.772], [4.228, 0.771, 5.954], [3.615, 0.023, 8.308], [10.081, 6.217, 10.037], [8.544, 1.323, 6.07], [1.654, 8.799, 6.574], [7.317, 7.693, 6.051], [6.32, 3.353, 6.106], [6.502, 5.652, 12.524], [7.266, 3.195, 10.013], [10.498, 6.438, 8.495], [5.674, 2.297, 12.491], [6.297, 6.031, 10.941], [3.289, 8.769, 6.405], [4.272, 9.977, 6.923], [6.75, 8.403, 10.026], [3.397, 1.087, 11.991], [6.655, 6.941, 13.452], [1.027, 1.058, 5.785], [5.904, 3.022, 9.159], [3.034, 5.487, 7.971], [4.954, 1.969, 9.965], [7.544, 6.204, 6.694], [8.922, 5.109, 10.132], [8.376, 9.32, 7.934], [4.939, 1.334, 11.469], [8.288, 3.918, 11.03], [3.107, 3.1, 7.08], [0.102, 6.146, 6.915], [7.594, 2.522, 5.521], [7.888, 10.376, 5.654], [9.372, 2.846, 11.589], [9.104, 5.886, 6.386], [1.35, 9.315, 8.116], [1.95, 1.614, 11.446], [9.759, 10.269, 9.868], [0.768, 5.593, 10.945], [2.081, 4.222, 7.615], [1.308, 1.248, 7.391], [0.946, 4.78, 6.608], [2.177, 1.953, 5.007], [2.039, 3.229, 11.46], [8.712, 1.345, 7.714], [6.915, 9.756, 10.872], [7.343, 9.203, 6.654], [6.665, 4.953, 6.113], [8.895, 1.289, 13.787], [1.139, 9.95, 5.527], [0.049, 8.935, 14.476], [4.066, 5.585, 9.18], [8.544, 0.18, 8.838], [5.803, 9.532, 7.046], [6.145, 2.661, 7.584], [0.892, 7.412, 6.266], [7.179, 6.339, 8.272], [7.698, 4.555, 12.397], [1.458, 3.838, 9.066], [9.92, 2.229, 12.996], [2.012, 0.276, 8.502], [4.918, 3.121, 5.269], [3.255, 5.319, 10.548], [10.025, 1.533, 5.425], [1.76, 0.901, 9.986], [9.673, 9.194, 11.105], [5.169, 4.438, 9.046], [3.613, 2.255, 5.78], [4.795, 7.012, 9.1], [8.239, 9.535, 11.815], [2.041, 9.61, 22.144], [9.047, 7.939, 23.274], [0.308, 5.502, 21.666], [1.966, 5.854, 18.071], [9.025, 2.606, 21.06], [0.17, 8.805, 16.532], [9.056, 4.513, 22.172], [3.53, 4.556, 18.508], [5.685, 7.71, 19.405], [7.298, 6.694, 23.402], [5.517, 8.13, 15.658], [3.655, 10.094, 16.639], [5.545, 1.547, 22.849], [5.356, 4.89, 13.486], [7.219, 6.259, 19.794], [9.213, 9.562, 18.79], [3.868, 6.508, 15.167], [5.577, 1.437, 19.179], [3.788, 0.211, 22.681], [7.289, 0.211, 22.693], [5.544, 7.947, 23.268], [3.991, 6.082, 19.774], [3.889, 3.629, 20.375], [1.977, 7.937, 15.993], [3.906, 8.966, 19.831], [3.8, 9.133, 23.984], [8.606, 4.646, 17.752], [9.048, 1.543, 22.865], [0.271, 0.412, 18.759], [3.859, 0.48, 14.825], [4.067, 0.144, 18.743], [3.808, 5.506, 21.665], [1.192, 8.895, 18.525], [2.046, 1.547, 22.847], [7.298, 3.573, 20.582], [2.036, 7.04, 21.468], [6.923, 3.635, 16.938], [3.806, 1.163, 20.895], [0.124, 3.739, 20.356], [7.201, 8.904, 19.996], [2.106, 2.38, 20.783], [5.558, 4.519, 22.162], [9.157, 1.682, 19.125], [0.287, 0.209, 22.692], [5.538, 7.039, 21.462], [3.797, 6.692, 23.405], [8.133, 9.626, 16.041], [0.293, 9.129, 23.993], [2.27, 9.993, 13.858], [7.462, 0.384, 18.946], [7.287, 9.132, 23.993], [4.072, 7.472, 17.912], [2.057, 4.517, 22.163], [0.298, 6.688, 23.411], [7.364, 1.093, 20.881], [7.312, 5.503, 21.664], [1.913, 3.433, 18.775], [5.779, 0.226, 14.668], [3.956, 2.385, 14.76], [5.546, 9.612, 22.132], [7.555, 0.885, 15.2], [7.441, 1.602, 17.142], [0.276, 4.656, 18.413], [8.768, 7.612, 19.366], [5.586, 2.553, 21.048], [2.043, 7.942, 23.273], [0.288, 0.246, 16.819], [5.928, 9.676, 17.995], [0.382, 1.144, 20.863], [9.05, 7.036, 21.466], [9.041, 9.606, 22.147], [2.376, 7.525, 19.285], [6.763, 5.533, 15.99], [10.283, 3.442, 14.058], [0.036, 4.56, 15.104], [8.342, 6.117, 16.693], [0.754, 1.404, 12.532], [2.228, 6.702, 14.686], [0.39, 3.946, 16.461], [5.588, 10.324, 11.565], [1.262, 5.297, 14.578], [1.836, 7.636, 13.24], [5.111, 3.87, 17.611], [5.655, 6.452, 14.856], [0.074, 6.278, 19.704], [3.819, 8.085, 16.314], [9.337, 5.489, 15.232], [0.495, 9.366, 12.07], [2.23, 0.973, 19.034], [6.746, 8.784, 16.676], [1.173, 9.002, 13.438], [9.686, 7.179, 17.342], [7.283, 7.44, 17.712], [5.347, 3.167, 13.955]]}, "structure_after_r2SCAN": {"cell_angstrom": [10.5, 10.5, 29.0], "elements": "Si O Si O O O O Si Si Si O Si Si O O O O O Si O O O Si Si O O Si O O Si Si O Si O O O O O Si O O Si O O O O O Si Si O O O O Si Si O O O O O O Si Si O O O O Si O Si O O O Hf Hf O Hf Hf O Hf Hf O O O O O O O O O Hf Hf Hf O O O O O O O Hf Hf Hf Hf O O O O Hf O O O Hf O O Hf O O O O O Hf O O O O O Hf O O O O Hf O Hf Hf Hf Hf O O O O O Hf O O P Al O Al O O O O O Al O Al O O O Al P O O Al", "tags": "1111100100001101100111010101011000010011100001010010110000011100101110112221112112112111112221111212111212121111121222121121221211121111121112211111111111111111111111", "positions_angstrom": [[6.334, 6.917, 9.548], [9.568, 7.597, 10.609], [1.84, 4.49, 10.518], [6.707, 2.83, 14.894], [7.257, 0.413, 9.759], [4.228, 0.771, 5.954], [3.615, 0.023, 8.308], [10.043, 6.175, 10.015], [8.544, 1.323, 6.07], [1.654, 8.799, 6.574], [7.317, 7.693, 6.051], [6.32, 3.353, 6.106], [6.543, 5.599, 12.442], [7.21, 3.155, 9.966], [10.498, 6.438, 8.495], [5.697, 2.269, 12.375], [6.314, 5.994, 10.879], [3.289, 8.769, 6.405], [4.272, 9.977, 6.923], [6.732, 8.396, 9.985], [3.396, 1.056, 12.002], [6.693, 6.878, 13.374], [1.027, 1.058, 5.785], [5.844, 2.998, 9.141], [3.034, 5.487, 7.971], [4.89, 1.918, 9.904], [7.544, 6.204, 6.694], [8.9, 5.048, 10.028], [8.376, 9.32, 7.934], [4.924, 1.291, 11.405], [8.28, 3.857, 10.928], [3.107, 3.1, 7.08], [0.102, 6.146, 6.915], [7.594, 2.522, 5.521], [7.888, 10.376, 5.654], [9.358, 2.741, 11.397], [9.104, 5.886, 6.386], [1.35, 9.315, 8.116], [1.959, 1.606, 11.425], [9.758, 10.251, 9.84], [0.697, 5.536, 10.955], [2.081, 4.222, 7.615], [1.308, 1.248, 7.391], [0.946, 4.78, 6.608], [2.177, 1.953, 5.007], [2.077, 3.217, 11.454], [8.712, 1.345, 7.714], [6.896, 9.736, 10.837], [7.343, 9.203, 6.654], [6.665, 4.953, 6.113], [8.836, 1.207, 13.591], [1.139, 9.95, 5.527], [-0.037, 8.82, 14.249], [4.038, 5.591, 9.195], [8.544, 0.18, 8.838], [5.803, 9.532, 7.046], [6.145, 2.661, 7.584], [0.892, 7.412, 6.266], [7.179, 6.339, 8.272], [7.724, 4.49, 12.312], [1.462, 3.834, 9.064], [9.866, 2.148, 12.825], [2.012, 0.276, 8.502], [4.918, 3.121, 5.269], [3.199, 5.368, 10.551], [10.025, 1.533, 5.425], [1.772, 0.909, 9.972], [9.634, 9.148, 11.04], [5.102, 4.408, 9.076], [3.613, 2.255, 5.78], [4.78, 7.007, 9.094], [8.217, 9.502, 11.775], [1.962, 9.473, 21.855], [8.968, 7.801, 22.985], [0.229, 5.365, 21.376], [1.904, 5.743, 17.769], [8.947, 2.476, 20.78], [0.032, 8.721, 16.3], [8.977, 4.375, 21.882], [3.43, 4.422, 18.22], [5.608, 7.603, 19.134], [7.219, 6.556, 23.113], [5.42, 8.068, 15.424], [3.578, 10.042, 16.402], [5.466, 1.409, 22.559], [5.338, 4.854, 13.339], [7.143, 6.139, 19.504], [9.141, 9.438, 18.48], [3.784, 6.432, 14.956], [5.506, 1.328, 18.912], [3.709, 0.074, 22.392], [7.21, 0.073, 22.403], [5.465, 7.81, 22.978], [3.898, 5.954, 19.481], [3.8, 3.502, 20.092], [1.882, 7.869, 15.778], [3.817, 8.86, 19.602], [3.72, 8.996, 23.695], [8.548, 4.538, 17.5], [8.969, 1.405, 22.575], [0.214, 0.307, 18.487], [3.777, 0.479, 14.61], [3.992, 0.03, 18.498], [3.729, 5.368, 21.375], [1.104, 8.798, 18.281], [1.968, 1.409, 22.557], [7.217, 3.45, 20.28], [1.957, 6.902, 21.178], [6.856, 3.524, 16.759], [3.73, 1.046, 20.62], [0.041, 3.62, 20.077], [7.131, 8.788, 19.74], [2.026, 2.266, 20.521], [5.479, 4.382, 21.872], [9.083, 1.557, 18.856], [0.208, 0.071, 22.402], [5.459, 6.901, 21.172], [3.718, 6.554, 23.116], [8.064, 9.526, 15.787], [0.214, 8.991, 23.703], [2.203, 9.912, 13.724], [7.394, 0.263, 18.683], [7.208, 8.994, 23.704], [3.985, 7.428, 17.657], [1.978, 4.379, 21.874], [0.219, 6.55, 23.122], [7.288, 0.976, 20.607], [7.234, 5.366, 21.375], [1.813, 3.316, 18.482], [5.686, 0.179, 14.462], [3.921, 2.385, 14.622], [5.467, 9.474, 21.843], [7.476, 0.801, 14.975], [7.367, 1.487, 16.911], [0.198, 4.565, 18.131], [8.694, 7.494, 19.093], [5.503, 2.424, 20.77], [1.964, 7.805, 22.984], [0.204, 0.161, 16.552], [5.85, 9.564, 17.746], [0.304, 1.029, 20.588], [8.971, 6.898, 21.177], [8.962, 9.469, 21.858], [2.302, 7.416, 19.004], [6.65, 5.422, 15.815], [10.168, 3.408, 13.818], [-0.059, 4.512, 14.854], [8.249, 6.012, 16.444], [0.743, 1.363, 12.464], [2.146, 6.622, 14.494], [0.305, 3.862, 16.189], [5.542, 10.274, 11.5], [1.169, 5.236, 14.326], [1.805, 7.564, 13.041], [5.014, 3.727, 17.347], [5.57, 6.378, 14.684], [0.019, 6.172, 19.432], [3.723, 8.047, 16.063], [9.243, 5.438, 14.982], [0.506, 9.336, 11.907], [2.161, 0.871, 18.765], [6.668, 8.699, 16.418], [1.138, 8.918, 13.272], [9.618, 7.038, 17.102], [7.217, 7.356, 17.442], [5.32, 3.14, 13.818]]}, "run_times": ["melt and quench of 2 cells with the learned potential PET-MAD, 64 runs (166 atoms): 2,057 to 5,194 s each on 4 vCPUs (AMD EPYC, Intel Xeon).", "r²SCAN relaxation, 127 runs (166 atoms): 99 to 726 s each on 16 vCPUs (AMD EPYC, Intel Xeon).", "HSE06 single point, 4 runs (166 atoms): 439 to 823 s each on 16 vCPUs (AMD EPYC, Intel Xeon)."]}